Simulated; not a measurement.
{"formula": "Co4Si5", "space_group": "P2_1/m", "property": "orbital make-up of the electronic states", "method": {"name": "r²SCAN, with Löwdin's projections of the states", "program": "our DFT code", "known_error": "In our tests on 61 crystals, our DFT code and VASP agreed within 0.05 eV on a centre and 1 point on a share nine times in ten, but another choice of orbitals often changes a share by 10 to 60% of itself, and typically moves a centre by 0.1 eV, or by 0.3 for an early metal's d and 0.7 for a metal's p."}, "notes": ["Our DFT code projects the states on free atoms' orbitals, made orthogonal by Löwdin's method, and our own script averages over energy, so counts and shares are approximate.", "A shell's centre is the mean energy of the middle 80% of its filled states, over all its element's atoms, and its marks are the means around their 10% and 90% points. Its count includes its share of the bonds, so a formally empty shell has one too.", "Energies are from the Fermi level, and states are counted down to −12 eV, or −17 for Si 3p. A shell may have gaps between its marks, so its centre is a mean and needn't be a level. Weight in a distant band can pull a mark far out, and the centre too.", "Densities of states are of both spins, and are converged to about 5%, except beside narrow peaks and in dips. Those at the Fermi level are averaged over about 0.1 eV, so beside a steep edge they take in its tail.", "The rest of the states lies in shells that aren't named, such as most elements' outer s, or in no orbital, as between the atoms. Most metals' empty p shells aren't projected on, so their neighbours' counts and shares take in part of that weight.", "The remaining notes are on the crystal's structure and ground state.", "r²SCAN puts the magnetic metals Cr, Fe and Co too low in energy beside many of their compounds, so one that has been made can seem unstable, most of all where that element is among its competing phases."], "structure": {"cell": {"a": 5.535, "b": 3.377, "c": 11.606, "beta": 100.33}, "sites": [["Co", "2e", 0.105, 0.25, 0.2741], ["Co", "2e", 0.2063, 0.25, 0.0526], ["Co", "2e", 0.2774, 0.25, 0.7248], ["Co", "2e", 0.3028, 0.25, 0.4981], ["Si", "2e", 0.0152, 0.25, 0.8589], ["Si", "2e", 0.4711, 0.25, 0.2284], ["Si", "2e", 0.4841, 0.25, 0.9203], ["Si", "2e", 0.6463, 0.25, 0.6331], ["Si", "2e", 0.8898, 0.25, 0.4224]], "relaxed_in": "r²SCAN", "starting_structure": "a guess, made by putting other elements into another crystal's structure, and relaxing or resizing it with learned potentials"}, "values": {"filled_shells": {"Co 3d": {"electrons_per_atom": 8.1, "centre_eV": -2.1, "lower_mark_eV": -4.3, "upper_mark_eV": -0.7}, "Si 3p": {"electrons_per_atom": 2.8, "centre_eV": -4.57, "lower_mark_eV": -9.5, "upper_mark_eV": -1.5}}, "states_at_the_fermi_level_per_eV_per_atom": 0.19, "mean_states_per_eV_per_atom_in_ranges_from_the_fermi_level": {"−1.5 to 0 eV": 0.95, "−0.3 to 0 eV": 0.34, "0 to 0.3 eV": 0.17, "0 to 1.5 eV": 0.29}, "shares_at_the_fermi_level_percent": {"Co 3d": 66, "Si 3p": 24, "the rest": 9}, "states_at_the_fermi_level_per_eV_per_atom_of_its_element": {"Co 3d": 0.29, "Si 3p": 0.085}}, "ground_state": {"method": "r²SCAN", "program": "our DFT code", "energy_above_hull_meV_per_atom": 90, "magnetic_order": "none"}, "notes_on_the_results": {"notes": ["Within 1.5 eV of the Fermi level the density of states, per eV and atom and averaged over about 0.1 eV, is highest (1.54) at −1.15 eV. Within 1.5 eV of the Fermi level it is lowest (0.15) at +0.35 eV."]}, "run_times": {"this_property": ["Our DFT code, r²SCAN single point with density of states (18 atoms, 231 k-points, 1,368-point k-mesh for the density of states): 51 s on 16 vCPUs (AMD EPYC)."]}}